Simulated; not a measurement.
{"formula": "Ba2FeTaO6", "space_group": "Fm-3m", "property": "band gap", "method": {"name": "HSE06, without phonons or spin–orbit coupling, but for the values that name the coupling", "program": "dft", "known_error": "In our tests on 44 magnetic insulators of 3d metals, HSE06 missed the measured gap, mostly an edge of absorption, by 0.7 eV on average, and was usually too wide."}, "notes": ["Whether the gap is direct is judged in the zone of the magnetic cell, which is twice as large as the crystal's primitive cell and folds its bands.", "Excitations within a partly filled d shell can absorb light far below this gap.", "That is with the moments along c, and is only an estimate, since a magnet's band edges may be other states in the two methods.", "The remaining notes are on the crystal's structure and ground state.", "r²SCAN+U can choose the wrong magnetic order, or give one to a crystal that really has none."], "values": {"band_gap_eV": 3.44, "gap_type": "indirect, but nearly direct", "least_direct_gap_eV": 3.46, "band_gap_with_spin_orbit_eV": 3.37, "sizes_of_the_largest_moments_within_atomic_spheres_μB": {"Fe": 4.09}}, "structure": {"cell": {"a": 8.119}, "sites": [["Ba", "8c", 0.25, 0.25, 0.25], ["Fe", "4a", 0, 0, 0], ["Ta", "4b", 0.5, 0.5, 0.5], ["O", "24e", 0.2538, 0, 0]], "relaxed_in": "r²SCAN+U (U = 2.5 eV on Fe)", "starting_structure": "a calculated one from the Materials Project"}, "ground_state": {"method": "r²SCAN+U", "program": "dft", "energy_above_hull_meV_per_atom": 0, "band_gap_eV": 2.52, "band_gap_with_spin_orbit_eV": 2.45, "magnetic_order": "antiferromagnetic"}, "notes_on_the_results": {"notes": ["The gap with spin–orbit coupling is HSE06's, less the 0.07 eV that the coupling takes from the gap in r²SCAN+U on this structure."]}, "run_times": {"this_property": ["HSE06 single point (20 atoms, 32 k-points, spin-polarised): 31 s on 16 vCPUs (AMD EPYC)."]}}